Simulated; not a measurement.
{"formula": "Mg2GeSiN4", "space_group": "Pmn2_1", "property": "pair of antisites", "of": {"defect": "Ge and Si on each other's sites", "charge": 0}, "method": {"name": "r²SCAN supercell, relaxed in a fixed cell", "program": "dft", "known_error": "It wasn't checked against measurement; in our tests larger cells changed it by up to 0.52 eV, and may change it by more where the two atoms aren't neighbours or leave their sites."}, "notes": ["Two nearby atoms of unlike elements, from among Ge, Mg and Si, were exchanged in a supercell of 128 atoms that repeats every 11.9 Å, and all atoms were relaxed in the fixed cell.", "Only the neutral defect was calculated, though in a crystal with a gap a charged one may cost less.", "The remaining notes are on the crystal's structure and ground state.", "The gap in r²SCAN is typically 20 to 30% too narrow, by our tests."], "values": {"energy_to_exchange_two_nearby_atoms_eV": 0.13}, "structure": {"cell": {"a": 6.137, "b": 5.701, "c": 5.083}, "sites": [["Mg", "4b", 0.2497, 0.1688, 0], ["Ge", "2a", 0, 0.3494, 0.4904], ["Si", "2a", 0, 0.657, 0.99], ["N", "2a", 0, 0.377, 0.1261], ["N", "2a", 0, 0.6393, 0.6487], ["N", "4b", 0.2395, 0.8121, 0.0858]], "relaxed_in": "r²SCAN", "starting_structure": "a calculated one from the Alexandria database"}, "ground_state": {"method": "r²SCAN", "program": "dft", "energy_above_hull_meV_per_atom": 55, "magnetic_order": "none"}, "notes_on_the_results": {"notes": ["The cheapest pair is Ge–Si (3.07 Å), whose exchange takes 0.13 eV.", "The mean distance to the atoms that were nearest to each site goes from 1.88 to 1.77 Å with Si on Ge's site (4 N) and from 1.76 to 1.87 Å with Ge on Si's site (4 N).", "The crystal's gap in r²SCAN is 3.07 eV, and the swap leaves no level deep in it, and no free electrons or holes.", "A learned potential (PET-OMat) gave DFT its first guesses, and found no other low minimum by pushing the atoms around this pair, leaving aside any in which it goes back. Also relaxed: Ge–Si (3.09 Å), 0.04 eV higher. Further pairs were relaxed only with that potential, which puts Ge–Mg (3.15 Å), Ge–Mg (3.10 Å), Ge–Mg (3.18 Å) and 4 more higher, though it can misrank them."]}, "run_times": {"this_property": ["The learned potential PET-OMat, relaxations of a supercell with an antisite pair (128 atoms, 9 defect positions): 81 s on 16 vCPUs (AMD EPYC).", "r²SCAN relaxation in a fixed cell, 3 runs (128 atoms, 4 k-points): from 22 s (4 steps) to 71 s (5 steps) on 16 vCPUs (Intel Xeon), summing to 2.1 min.", "r²SCAN single point, 6 runs (128 atoms): from 32 s (4 k-points, spin-polarised) to 2.1 min (16 k-points) on 16 vCPUs (Intel Xeon), summing to 7.2 min.", "r²SCAN single point, 2 runs (16 atoms): 8 s (32 k-points) and 15 s (128 k-points) on 4 vCPUs (Intel Xeon 6975P-C).", "Together these used 2.9 vCPU-hours.", "Its runs, timed or not, include those on the perfect crystal."]}}